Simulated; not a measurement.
{"property": "hyperfine couplings of a paramagnetic defect, as ESR and ENDOR would see them", "host": "rutile GeO₂", "formula": "GeO2", "defect": "Ga on a site of Ge next to Ga on a site of Ge", "symbol": "Ga_Ge–Ga_Ge", "charge": -1, "spin_S": "1/2", "method": "Every coupling is calculated by DFT, and not measured, in the plane-wave PAW program VASP 6.6.1 (a patched build), with the tensors as in Szász, Hornos, Marsman and Gali (Phys. Rev. B 88, 075202). Each is under its method's name: the screened hybrid HSE06; DD-PBE0, an unscreened hybrid with a share of 1/ε∞ = 0.249 of exact exchange (with ε∞ from r²SCAN in our DFT code); the meta-GGA r²SCAN; or the GGA PBEsol. With less exact exchange a trapped carrier tends to spread further. The cell has 144 sites, on r²SCAN's lattice from our DFT code, with the Γ point alone, a cutoff of 405 eV and the PAW files Ga_d_GW, Ge_d_GW and O. The starting structure and the spin came from an earlier search over sites, shapes and spins, in r²SCAN and HSE06 in our DFT code. HSE06 relaxed it at that spin, aiming at forces under 0.05 eV/Å. Each method was then made self-consistent at that one structure and spin, from HSE06's orbitals. The contact term includes VASP's perturbative term for the core's polarisation at O, which VASP finds with a GGA's potential in every method. It leaves out the frozen core's polarisation at Ga and Ge. The calculation is scalar-relativistic, with no spin–orbit coupling, and so has no g shift and no orbital term. It has no vibrations either. Nuclear spins, moments and abundances are from EasySpin's table, after Stone (IAEA INDC(NDS)-0658 and 0650).", "lab_check": "For nuclei other than transition-metal guests' own, the method passed its check against 73 measured couplings of 45 centres: HSE06's median error in a coupling's size was 7%, with 65 within 30%. DD-PBE0's was 7%, r²SCAN's 10% and PBEsol's 19%. HSE06's median error in 16 measured quadrupole couplings' sizes was 8%, and 58 of 71 centres had the point group of their source's model. Signs weren't checked, and many of the measured values were read from abstracts or from others' tables. Another 8 measured centres have no finished calculation.", "known_error": "In tests in HSE06 on a few centres, the largest coupling of the atom with the most spin changed by up to 7% in a cell twice as large (5 centres, in SiC, AlN, Si₃N₄ and HfO₂), by up to 3% with a higher cutoff and finer grids (9 centres), and by under 1% when relaxed further (10). In the first two of those tests, weaker couplings changed by up to 11% and 6%. All of those were at the Γ point. For five more centres in smaller cells of InGaZnO₄, In₂O₃ and ZnO, three of them at a mean-value point, the higher cutoff and finer grids changed none by over 4%. In narrower gaps the spin reaches further, and the errors are larger: for Se⁺ in Si, in PBEsol, 512 sites on a mesh changed the nearest Si's coupling by about 20%, and a weaker one by over a factor of two. Each PAW file was tested on a few small radicals or free ions, against all-electron X2C in PySCF in the same functional, with the coupling's operator by our own code. Each isotope below has VASP's error in a for the worst test with s-like spin, and for the worst with pure p or d spin, whose a comes from polarisation alone, where there was such a test. Those errors are percentages of the all-electron HSE06 value, and a positive one lies on the side away from zero. With p or d spin, much of r²SCAN's and PBEsol's difference from HSE06 in a is this error in the core's treatment, so b and the atoms' spins compare the functionals more fairly. The field gradients weren't tested in that way. Quadrupole couplings of B, Zn, Ga, Ge and In may be somewhat off. Searching 61 defects again, with three times the random moves, found a lower state at 7 of their 183 stable charges (4%).", "definitions": "Couplings are for H = S·A·I, with the state's whole spin S, and include the sign of the isotope's magnetic moment. The isotropic part a is the contact term. The axial part b is half of the dipolar principal value of largest size, so an axial tensor has a + 2b along its axis and a − b across it. At g = 2, 28.0 MHz splits a line by 1 mT. Vzz is the electric field gradient's principal value of largest size, and η is |Vxx − Vyy|/|Vzz|. In the methods other than HSE06, b and Vzz are from the principal values whose axes lie nearest to HSE06's. An atom's spin is the net spin, in electrons, of all the space that is nearer to it than to any other atom, so a vacancy's is shared among its neighbours. The parts by angular momentum are those within its PAW sphere, which misses much of a diffuse orbital and can take in some of a neighbour's. Places are in Å from the defect's middle. They and the axes are in the Cartesian frame of the primitive cell below. A small v is a vacancy.", "structure_in_HSE06": {"in_words": "One Ga lies on a 6-fold site of Ge, with 6 O at 1.88 to 2.03 Å. One Ga lies on a 6-fold site of Ge, with 6 O at 1.88 to 2.05 Å. Those two atoms are 3.66 Å apart.", "atoms_as_element_x_y_z_spin": ["Ga -1.18 1.18 -0.74 -0.01", "Ga 1.18 -1.18 0.74 -0.01", "O 2.51 -2.51 0.74 0.00", "O -2.01 2.01 -2.22 0.00", "O 1.94 -0.20 -0.74 0.01", "O 0.20 -1.94 -0.74 0.01", "O -2.00 2.00 0.81 0.00", "O 1.95 -0.21 2.23 0.02", "O 0.21 -1.95 2.23 0.02", "O -0.26 0.26 -2.19 0.00", "O -2.49 -0.27 -0.68 0.02", "O 0.27 2.49 -0.68 0.02", "O -0.27 0.27 0.82 0.84"]}, "spin_on_all_atoms_by_element": {"HSE06": {"Ga": -0.01, "Ge": -0.01, "O": 1.02}, "DD-PBE0": {"Ga": -0.01, "Ge": -0.01, "O": 1.02}, "r²SCAN": {"Ga": -0.01, "Ge": -0.03, "O": 1.04}, "PBEsol": {"Ga": -0.01, "Ge": -0.03, "O": 1.03}}, "isotopes": {"⁶⁹Ga": {"I": "3/2", "γ/2π_MHz/T": 10.248, "Q_barn": 0.171, "natural_abundance_percent": 60.108, "tests_on_radicals": {"with s-like spin": {"all_electron_a_in_HSE06_MHz": 1783, "VASP's_error_percent": {"HSE06": -1, "r²SCAN": -3, "PBEsol": 0}}, "with pure p spin": {"all_electron_a_in_HSE06_MHz": -310, "VASP's_error_percent": {"HSE06": 22, "r²SCAN": 31, "PBEsol": 5}}, "VASP's_error_in_b_in_HSE06_percent": -2}}, "¹⁷O": {"I": "5/2", "γ/2π_MHz/T": -5.774, "Q_barn": -0.0256, "natural_abundance_percent": 0.038, "tests_on_radicals": {"with s-like spin": {"all_electron_a_in_HSE06_MHz": -275, "VASP's_error_percent": {"HSE06": 3, "r²SCAN": 15, "PBEsol": 6}}, "with pure p spin": {"all_electron_a_in_HSE06_MHz": -58.8, "VASP's_error_percent": {"HSE06": 5, "r²SCAN": 69, "PBEsol": 19}}, "VASP's_error_in_b_in_HSE06_percent": 2}}, "⁷³Ge": {"I": "9/2", "γ/2π_MHz/T": -1.49, "Q_barn": -0.19, "natural_abundance_percent": 7.73, "tests_on_radicals": {"with s-like spin": {"all_electron_a_in_HSE06_MHz": -209, "VASP's_error_percent": {"HSE06": -3, "r²SCAN": -4, "PBEsol": 0}}, "with pure p spin": {"all_electron_a_in_HSE06_MHz": -60.2, "VASP's_error_percent": {"HSE06": -12, "r²SCAN": -18, "PBEsol": 1}}, "VASP's_error_in_b_in_HSE06_percent": -1}}}, "about_the_shells": "No symmetry was imposed on the runs. The approximate point group has those of the crystal's operations that keep the nearby atoms within 0.07 Å (0.2 Å in a flexible network, if its bonds match), and the main spins and their couplings within 15%, in HSE06 or on a mesh if one was run. Spins and tensors are averaged over it, since the supercell and its k-point often have less symmetry than the defect. Where they split like nuclei by more than that, the group found is too low. A shell is the nuclei of one element that lie about as far from the defect's middle and whose principal values match within about 5% of the largest, by symmetry or by chance. Its values are their mean, and its place, neighbours and axis are those of one of them. Only the defect's own atoms, those with the most spin and the most strongly coupled are given, and none that lies nearly as close to the defect's image in the next cell. The values are for one frozen structure, whose spin can be gathered on fewer atoms than ESR finds. A real centre that hops or tunnels between like distortions shows their average, and one on another of the host's sites may differ.", "approximate_point_group": "Cs", "shells": [{"nucleus": "⁶⁹Ga", "count": 1, "role": "the defect's own", "place_Å": "-1.18 1.18 -0.74", "from_the_nearest_atom_with_the_most_spin_Å": 2.03, "neighbours": "6 O at 1.88 to 2.03 Å", "spin_on_each_atom": {"HSE06": -0.006, "DD-PBE0": -0.006, "r²SCAN": -0.006, "PBEsol": -0.004}, "spin_in_its_sphere_in_HSE06": {"s": -0.003, "p": -0.005, "d": -0.001}, "isotropic_a_MHz": {"HSE06": -40.8, "DD-PBE0": -40.5, "r²SCAN": -42.4, "PBEsol": -36.4}, "axial_b_MHz": {"HSE06": -0.61, "DD-PBE0": -0.61, "r²SCAN": -0.7, "PBEsol": -0.4}, "principal_values_in_HSE06_MHz": [-42.1, -40.6, -39.9], "axis_of_b_in_HSE06": "0.62 -0.62 0.48", "quadrupole_coupling_eQVzz/h_MHz": {"HSE06": -13.0, "DD-PBE0": -13.0, "r²SCAN": -12.8, "PBEsol": -13.5}, "η_in_HSE06": 0.47}, {"nucleus": "⁶⁹Ga", "count": 1, "role": "the defect's own", "place_Å": "1.18 -1.18 0.74", "from_the_nearest_atom_with_the_most_spin_Å": 2.05, "neighbours": "6 O at 1.88 to 2.05 Å", "spin_on_each_atom": {"HSE06": -0.006, "DD-PBE0": -0.006, "r²SCAN": -0.006, "PBEsol": -0.004}, "spin_in_its_sphere_in_HSE06": {"s": -0.002, "p": -0.005, "d": -0.002}, "isotropic_a_MHz": {"HSE06": -32.7, "DD-PBE0": -32.4, "r²SCAN": -34.5, "PBEsol": -29.5}, "axial_b_MHz": {"HSE06": 0.23, "DD-PBE0": 0.22, "r²SCAN": 0.43, "PBEsol": 0.24}, "principal_values_in_HSE06_MHz": [-33.1, -32.8, -32.3], "axis_of_b_in_HSE06": "0.09 -0.09 0.99", "quadrupole_coupling_eQVzz/h_MHz": {"HSE06": -13.5, "DD-PBE0": -13.5, "r²SCAN": -11.2, "PBEsol": -10.3}, "η_in_HSE06": 0.39}, {"nucleus": "¹⁷O", "count": 1, "role": "the one with the most spin in HSE06", "place_Å": "-0.27 0.27 0.82", "neighbours": "1 Ge at 1.92 Å and 2 Ga at 2.03 to 2.05 Å", "spin_on_each_atom": {"HSE06": 0.837, "DD-PBE0": 0.839, "r²SCAN": 0.56, "PBEsol": 0.39}, "spin_in_its_sphere_in_HSE06": {"s": 0.013, "p": 0.678}, "isotropic_a_MHz": {"HSE06": -53.6, "DD-PBE0": -53.2, "r²SCAN": -66.4, "PBEsol": -16.0}, "core's_part_of_a_in_HSE06_MHz": 108, "axial_b_MHz": {"HSE06": -127, "DD-PBE0": -127, "r²SCAN": -85.6, "PBEsol": -57.7}, "principal_values_in_HSE06_MHz": [-307, 74.0, 72.4], "axis_of_b_in_HSE06": "0.71 0.71 0.00", "quadrupole_coupling_eQVzz/h_MHz": {"HSE06": -12.2, "DD-PBE0": -12.3, "r²SCAN": -5.77, "PBEsol": -1.53}, "η_in_HSE06": 0.3}, {"nucleus": "¹⁷O", "count": 2, "place_Å": "0.23 2.45 2.17", "from_the_nearest_atom_with_the_most_spin_Å": 2.62, "neighbours": "3 Ge at 1.89 to 1.90 Å", "spin_on_each_atom": {"HSE06": 0.028, "DD-PBE0": 0.028, "r²SCAN": 0.035, "PBEsol": 0.034}, "spin_in_its_sphere_in_HSE06": {"s": 0.001, "p": 0.026}, "isotropic_a_MHz": {"HSE06": -4.53, "DD-PBE0": -4.54, "r²SCAN": -4.7, "PBEsol": -1.89}, "core's_part_of_a_in_HSE06_MHz": 4.32, "axial_b_MHz": {"HSE06": -5.63, "DD-PBE0": -5.6, "r²SCAN": -6.54, "PBEsol": -5.86}, "principal_values_in_HSE06_MHz": [-15.8, 1.26, 0.93], "axis_of_b_in_HSE06": "-0.14 0.92 0.38", "quadrupole_coupling_eQVzz/h_MHz": {"HSE06": 7.68, "DD-PBE0": 7.67, "r²SCAN": 7.2, "PBEsol": 7.12}, "η_in_HSE06": 0.15}, {"nucleus": "¹⁷O", "count": 2, "place_Å": "0.21 -1.95 2.23", "from_the_nearest_atom_with_the_most_spin_Å": 2.67, "neighbours": "2 Ge at 1.85 to 1.87 Å and 1 Ga at 1.93 Å", "spin_on_each_atom": {"HSE06": 0.021, "DD-PBE0": 0.02, "r²SCAN": 0.037, "PBEsol": 0.038}, "spin_in_its_sphere_in_HSE06": {"p": 0.019}, "isotropic_a_MHz": {"HSE06": -2.51, "DD-PBE0": -2.49, "r²SCAN": -4.42, "PBEsol": -1.87}, "core's_part_of_a_in_HSE06_MHz": 3.2, "axial_b_MHz": {"HSE06": -4.22, "DD-PBE0": -4.17, "r²SCAN": -6.7, "PBEsol": -6.47}, "principal_values_in_HSE06_MHz": [-10.9, 1.8, 1.61], "axis_of_b_in_HSE06": "-0.43 0.80 -0.43", "quadrupole_coupling_eQVzz/h_MHz": {"HSE06": 6.91, "DD-PBE0": 6.9, "r²SCAN": 6.39, "PBEsol": 6.41}, "η_in_HSE06": 0.59}, {"nucleus": "¹⁷O", "count": 2, "place_Å": "-2.49 -0.27 -0.68", "from_the_nearest_atom_with_the_most_spin_Å": 2.74, "neighbours": "2 Ge at 1.84 to 1.86 Å and 1 Ga at 1.96 Å", "spin_on_each_atom": {"HSE06": 0.018, "DD-PBE0": 0.017, "r²SCAN": 0.026, "PBEsol": 0.027}, "spin_in_its_sphere_in_HSE06": {"p": 0.016}, "isotropic_a_MHz": {"HSE06": -2.72, "DD-PBE0": -2.71, "r²SCAN": -3.29, "PBEsol": -1.22}, "core's_part_of_a_in_HSE06_MHz": 2.69, "axial_b_MHz": {"HSE06": -3.59, "DD-PBE0": -3.56, "r²SCAN": -4.84, "PBEsol": -4.54}, "principal_values_in_HSE06_MHz": [-9.89, 0.95, 0.78], "axis_of_b_in_HSE06": "0.93 -0.09 0.36", "quadrupole_coupling_eQVzz/h_MHz": {"HSE06": 7.33, "DD-PBE0": 7.32, "r²SCAN": 6.88, "PBEsol": 6.81}, "η_in_HSE06": 0.26}, {"nucleus": "⁷³Ge", "count": 1, "place_Å": "-1.19 1.19 2.23", "from_the_nearest_atom_with_the_most_spin_Å": 1.92, "neighbours": "6 O at 1.83 to 1.92 Å", "spin_on_each_atom": {"HSE06": -0.008, "DD-PBE0": -0.008, "r²SCAN": -0.008, "PBEsol": -0.005}, "spin_in_its_sphere_in_HSE06": {"s": -0.003, "p": -0.008, "d": -0.002}, "isotropic_a_MHz": {"HSE06": 9.14, "DD-PBE0": 9.02, "r²SCAN": 9.23, "PBEsol": 7.76}, "axial_b_MHz": {"HSE06": 0.29, "DD-PBE0": 0.29, "r²SCAN": 0.25, "PBEsol": 0.14}, "principal_values_in_HSE06_MHz": [9.72, 9.07, 8.63], "axis_of_b_in_HSE06": "-0.56 0.56 0.60", "quadrupole_coupling_eQVzz/h_MHz": {"HSE06": 21.1, "DD-PBE0": 21.1, "r²SCAN": 18.3, "PBEsol": 18.0}, "η_in_HSE06": 0.51}, {"nucleus": "⁷³Ge", "count": 1, "place_Å": "-3.32 3.32 0.75", "from_the_nearest_atom_with_the_most_spin_Å": 4.31, "neighbours": "6 O at 1.86 to 1.89 Å", "spin_on_each_atom": {"HSE06": -0.001, "DD-PBE0": -0.001, "r²SCAN": -0.001, "PBEsol": -0.001}, "isotropic_a_MHz": {"HSE06": 1.12, "DD-PBE0": 1.1, "r²SCAN": 1.59, "PBEsol": 1.68}, "axial_b_MHz": {"HSE06": 0.02, "DD-PBE0": 0.02, "r²SCAN": 0.02, "PBEsol": 0.02}, "principal_values_in_HSE06_MHz": [1.16, 1.1, 1.1], "quadrupole_coupling_eQVzz/h_MHz": {"HSE06": -12.5, "DD-PBE0": -12.5, "r²SCAN": -12.6, "PBEsol": -12.9}, "η_in_HSE06": 0.27}], "agreement_between_methods": {"about": "Each is against HSE06. The overlap is 1 − Σ|s − s′|/Σ(|s| + |s′|) over all atoms, and is 1 where their spins are the same. The counts and the mean are over the shells above that have a principal value of 5 MHz or more in HSE06, and the mean is of the changes' sizes, in the principal value whose axis lies nearest to that of HSE06's largest. DD-PBE0 has nearly HSE06's share of exact exchange in this host, so their agreement is little test.", "DD-PBE0": {"overlap_of_the_atoms'_spins": 1.0, "shells_with_the_same_sign_of_a": "7 of 7", "same_strongest_shell": true, "mean_change_in_the_largest_principal_value_percent": 1}, "r²SCAN": {"overlap_of_the_atoms'_spins": 0.73, "shells_with_the_same_sign_of_a": "7 of 7", "same_strongest_shell": true, "mean_change_in_the_largest_principal_value_percent": 20}, "PBEsol": {"overlap_of_the_atoms'_spins": 0.57, "shells_with_the_same_sign_of_a": "7 of 7", "same_strongest_shell": true, "mean_change_in_the_largest_principal_value_percent": 21}}, "host_crystal": {"space_group": "P4_2/mnm", "primitive_cell_Å": ["0.0000 0.0000 2.8701", "4.4116 0.0000 0.0000", "0.0000 4.4116 0.0000"], "supercell_matrix": [[3, 0, 2], [-3, 2, 0], [-3, 0, 2]], "nearest_image_Å": 12.3}, "run_times": ["a rough start in PBEsol or PBEsol+U, an HSE06 relaxation, and the couplings in HSE06 and then in the three other methods, in VASP (144 atoms): 6,679 s on 16 vCPUs (AMD EPYC)."]}